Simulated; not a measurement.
{"step": "CC(O)CC(CF3)O* → CC(O)CC(CF2)O* + F*", "face": "θ-CuAl₂(001)", "about": "Part of a network of reactions for the thermal atomic layer deposition of CuAl2 on itself. The slab was cut from the crystal at rev-vdW-DF2's lattice (a = 6.044, c = 4.870 Å), and is 7.1 Å thick, with its lowest 55% of atoms held and Al outermost. In rev-vdW-DF2 it had the lowest surface energy of 29 endings of 9 low-index faces that aren't polar, each in its smallest cell, at chemical potentials midway between those of the film's equilibria with its two neighbouring solids. In rev-vdW-DF2's tests of this slab with Cl, CO and an adatom, a finer k-mesh than the energies' moved an energy of adsorption by up to 0.07 eV (5.8%), a wider cell (where the site was the same) by 0.02 eV (1.8%), and more held layers by 0.10 eV (8.0%), where the percentages are of those energies' mean size. The film is taken to be this form of the crystal, though it may grow in another, or be amorphous.", "method": "Plane-wave PAW DFT in our DFT code. rev-vdW-DF2 made the structures and vibrations, from starts that learned potentials proposed, and r²SCAN+rVV10, optB88-vdW and RPBE are single points on those structures. optB88-vdW is close kin to rev-vdW-DF2, so their agreement shows little, and RPBE has no dispersion, so it binds large fragments too weakly. A star marks what is adsorbed. Each fragment is alone in its cell on a clean face, where a film that grows is crowded and rough. Energies are electronic, with no zero-point energy unless they say so. The slab is Al80Cu30, with its lowest 60 atoms held, in a cell of 1.83 nm² by 25 Å, with a dipole correction. Its k-mesh is 2×2 shifted for structures and 3×3 for energies, which are extrapolated from a Gaussian smearing of 0.2 eV. Each energy had a search for lower electronic states. rev-vdW-DF2's also tested for a magnet, and the other methods have spin only where it found one. Wavenumbers are with the slab held still, so by the reduced mass the stretch of a bond to one of its atoms is too low, by up to about half where that atom is much the lighter. Reactants and products are each at their lowest found, and apart, from runs that aren't among those timed here. Atoms count as bonded within 1.22 times the sum of their covalent radii plus 0.1 Å, and hollows of different stacking aren't told apart.", "search": "The learned potential PET-MAD began 18 scans and 40 guesses with the bonds half made, and refined the lowest, which it also tried at 24 other places. Another learned potential climbed from 32 copies of the lowest tops. DFT tried 3 of the lowest paths, and a lower one may exist. Moves between sites and conformers are taken to be faster than the step. One calculator jumped between all these structures, which is the likely cause of any warning on its trajectory's energy.", "known_errors": ["Against 15 barriers of small molecules on Ru, Rh, Ir and NiAl, derived from measurements (three are those of functionals that match molecular beams, one of them RPBE), the mean absolute error was 0.41 eV (46% of the mean size) in rev-vdW-DF2, 0.50 (55%) in r²SCAN+rVV10, 0.35 (39%) in optB88-vdW and 0.16 (18%) in RPBE. On average rev-vdW-DF2 put the 7 from the gas 0.56 eV (77%) too low, the 5 splittings on the surface 0.29 eV (31%) too low and the 3 recombinations 0.28 eV (22%) too high. In rev-vdW-DF2, 29 differences between them of over 0.2 eV (0.87 on average) were 58% off, and 86% had the right sign. So rev-vdW-DF2 missed our pass mark (0.2 eV and 25%, with differences under 50% off and 85% right in sign). RPBE met it. Trends between faces are barely tested. No measured case had a halogen, a precursor or a large ligand, or was on Mo or a silicide.", "A random 162 steps were searched again on PET-MAD alone, about three times as hard and from another seed. In rev-vdW-DF2 its top was over 0.1 eV lower (about 14% of a typical barrier) in 24, and that much higher in 11. Only 10 of the lower ones were converged saddles that lead to the products, and those were at most 0.5 eV lower.", "As a test of the program alone, VASP made r²SCAN+rVV10 single points on the same structures for 1099 steps of smaller fragments without spin. Its barriers differed from our DFT code's by a mean 0.004 eV (0.6% of their mean size), and by at most 0.03."], "outcome": "The top is a saddle that was converged on DFT's forces, with a negative curvature along its mode. DFT relaxations from its two sides gave the structures before and after it. Those could stop at 0.05 eV/Å, so either may be a shelf and no true minimum.", "top_above_the_reactants_eV": {"rev-vdW-DF2": 0.23, "r²SCAN+rVV10": 0.22, "optB88-vdW": 0.2, "RPBE": 0.43, "range": "0.23 eV, 85% of their mean size (0.03 eV without RPBE)"}, "reaction_energy_eV": {"rev-vdW-DF2": -1.49, "r²SCAN+rVV10": -1.57, "optB88-vdW": -1.69, "RPBE": -1.12, "range": "0.57 eV, 39% of their mean size (0.20 eV without RPBE)", "signs": "agree"}, "rates": {"about": "By transition-state theory, at kT/h over the highest in free energy of the top and the two sides, with no tunnelling, diffusion or count of equivalent paths. Where two fragments meet, a constant is per site, and is to be multiplied by both coverages. The adsorbate's atoms vibrate harmonically on a rigid slab, with imaginary modes and those under 50 cm⁻¹ raised to that, which understates the entropy of what is loosely bound.", "°C": [200, 300, 400], "forward": {"rev-vdW-DF2_zero_point_change_to_the_top_eV": -0.04, "rev-vdW-DF2_prefactor_over_the_top_at_300_°C_per_s": "1.5e+12", "log10_rate_constant_per_s": {"rev-vdW-DF2": [10.2, 10.6, 10.8], "r²SCAN+rVV10": [10.3, 10.7, 10.9], "optB88-vdW": [10.5, 10.8, 11.0], "RPBE": [8.0, 8.7, 9.3], "range": [2.5, 2.1, 1.7], "range_without_RPBE": [0.3, 0.2, 0.2]}}, "backward": {"rev-vdW-DF2_zero_point_change_to_the_top_eV": 0.0, "rev-vdW-DF2_prefactor_over_the_top_at_300_°C_per_s": "2.5e+12", "log10_rate_constant_per_s": {"rev-vdW-DF2": [-5.9, -2.7, -0.5], "r²SCAN+rVV10": [-6.7, -3.3, -1.0], "optB88-vdW": [-7.8, -4.2, -1.8], "RPBE": [-4.1, -1.2, 0.8], "range": [3.7, 3.0, 2.6], "range_without_RPBE": [1.9, 1.5, 1.3]}}}, "in_rev-vdW-DF2": {"apart": {"CC(O)CC(CF3)O*": "C to 3 Al; C to 1 Al (×2); O to 1 Al (×2)", "CC(O)CC(CF2)O*": "C to 2 Al and 1 Cu; O to 1 Al (×2); C to 1 Al (×2)", "F*": "F to 1 Al"}, "along_the_path": {"before": {"eV_against_the_top_on_the_structures_mesh": -0.22, "parting_C7–F9_Å": 1.37, "bonded": "C to 3 Al; C to 1 Al (×2); O to 1 Al (×2)"}, "top": {"eV_against_the_top_on_the_structures_mesh": 0.0, "parting_C7–F9_Å": 1.58, "bonded": "C to 3 Al; C to 1 Al (×2); O to 1 Al (×2); F to 1 Al"}, "after": {"eV_against_the_top_on_the_structures_mesh": -0.94, "parting_C7–F9_Å": 2.92, "bonded": "C to 3 Al; C to 1 Al (×2); O to 1 Al (×2); F to 1 Al"}}, "at_the_top": {"bonds_to_the_slab_Å": {"C1–Al(s)": [1.97, 2.05, 2.21], "C2–Al(s)": [2.28], "O3–Al(s)": [1.82], "C4–Al(s)": [1.97], "O6–Al(s)": [1.81], "F9–Al(s)": [2.1]}, "own_bonds_Å": {"C1–C2": 1.42, "C2–O3": 1.35, "C2–C4": 1.46, "C4–C5": 1.36, "C5–O6": 1.34, "C5–C7": 1.49, "C7–F8": 1.32, "C7–F9": 1.58, "C7–F10": 1.31}, "bader_charge_e": -4.09, "bader_charges_e": {"C1": -1.66, "C2": 0.54, "O3": -1.32, "C4": -0.59, "C5": 0.62, "O6": -1.32, "C7": 1.57, "F8": -0.62, "F9": -0.68, "F10": -0.63}, "work_function_eV": {"clean": 4.06, "with_it": 4.38}, "largest_move_of_a_slab_atom_Å": 0.85, "wavenumbers_cm-1": "198i 76 89 105 165 203 224 235 266 294 319 353 407 444 482 530 564 576 660 676 715 732 806 963 1116 1180 1208 1254 1274 1528", "structure_Å": "C1 0.00 0.00 1.28; C2 -0.88 0.93 1.88; O3 -2.22 0.70 1.88; C4 -0.43 2.31 2.03; C5 -1.02 3.45 2.48; O6 -0.72 4.67 2.02; C7 -2.24 3.52 3.33; F8 -2.37 4.59 4.09; F9 -3.43 3.73 2.31; F10 -2.60 2.45 3.99; Al(s) -0.88 -1.41 0.21; Al(s) 1.83 -0.42 0.45; Al(s) 0.39 1.93 0.27; Al(s) -3.03 1.06 0.30; Al(s) -0.27 4.83 0.27; Al(s) -3.45 4.20 0.26"}}, "notes": ["Whatever has over nine atoms other than H is in a wider cell than the rest. Each energy is taken against its own cell's clean slab."], "doubts": ["Some of these results are doubtful; see the notes after them."], "notes_on_the_results": {"doubts": ["CC(O)CC(CF3)O* moves distant atoms of the slab by up to 0.53 Å, so its energy may include a change of the face itself.", "CC(O)CC(CF2)O* moves an atom of the slab by 1.28 Å, so it doesn't simply lie on the face as that was cut.", "The top moves distant atoms of the slab by up to 0.55 Å, so its energy may include a change of the face itself."]}, "run_times": ["a search for a fragment's poses with the learned potential PET-MAD (120 atoms): 2,046 s on 16 vCPUs (AMD EPYC).", "a search for a step's saddles with the learned potential PET-MAD (120 atoms): 1,747 s on 16 vCPUs (AMD EPYC).", "rev-vdW-DF2 search for a saddle and its ends in our DFT code, with the learned potential PET-MAD choosing the steps, 2 runs (120 atoms): 495 to 1,521 s each on 16 vCPUs (AMD EPYC).", "rev-vdW-DF2 relaxation of a slab in our DFT code (110 atoms): 31 s on 16 vCPUs (AMD EPYC).", "rev-vdW-DF2 single point on a slab in our DFT code, with a search for lower electronic states, 3 runs (110 to 120 atoms): 31 to 340 s each on 16 vCPUs (AMD EPYC).", "r²SCAN+rVV10 single point on a slab in our DFT code, with a search for lower electronic states, 2 runs (110 to 120 atoms): 165 to 310 s each on 16 vCPUs (AMD EPYC).", "optB88-vdW single point on a slab in our DFT code, with a search for lower electronic states, 2 runs (110 to 120 atoms): 66 to 117 s each on 16 vCPUs (AMD EPYC).", "RPBE single point on a slab in our DFT code, with a search for lower electronic states, 2 runs (110 to 120 atoms): 41 to 117 s each on 16 vCPUs (AMD EPYC).", "searches for saddles and their ends with a learned potential, and not DFT (120 atoms): 30 s on one shared H100.", "rev-vdW-DF2 force constants of an adsorbate by finite differences in our DFT code, 2 runs (120 atoms): 857 to 1,001 s each on 16 vCPUs (AMD EPYC)."]}